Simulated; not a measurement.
{"formula": "GaPuF6", "space_group": "Fm-3m", "property": "relaxed structure and formation energy", "method": {"name": "r²SCAN+U (U = 1 eV on Pu)", "program": "dft", "known_error": "On 18 oxides and halides of Np and Pu in our tests, each left out of the fit of its elements' energies, it missed measured formation enthalpies by 0.04 eV per atom on average, but, partly against estimated enthalpies, it put some halides 0.05 to 0.27 too low."}, "notes": ["A learned potential took the relaxation's first steps, and DFT finished it. No distortion of lower symmetry was looked for, except any that an order of spins or orbitals brings, so the crystal may be unstable against one.", "The values with spin–orbit coupling rest on a further run, with no atom moved and the spins started along c. All the others leave it out.", "The hull is built from a list of measured and predicted phases of these elements, in the same method. Most of those were relaxed by a learned potential and then loosely by DFT, which in a few left the potential's cell as it was.", "The energies of the metals with a U, and of O₂, F₂ and Cl₂, each have a shift that is fitted to measured formation enthalpies.", "The density takes Pu's mass number as 244.", "The formation energy is relative to α-Ga, Pu's fitted energy and F₂'s fitted energy.", "Our list of phases has no other structure of this formula, so none was compared.", "The moments on plutonium are the spins alone, without the orbital moment, which opposes the spin and is usually as large or larger. The real moments on plutonium, and their order, may be quite different, or they may vanish. With five 5f electrons plutonium's real moment is about 1 μB at most, and with six it is zero, so a larger spin here doesn't mean a larger real moment.", "Plutonium has no stable isotope, so this crystal is radioactive.", "The formation energy isn't corrected for spin–orbit coupling.", "In our tests on NpO₂ and PuO₂, the gap in r²SCAN+U was 0.9 to 1.4 eV too narrow (against the measured gaps in McCleskey et al., J. Appl. Phys. 113, 013515, 2013).", "With spin–orbit coupling a gap in r²SCAN+U is usually too narrow, so it needn't be nearer the real one than the gap without.", "r²SCAN+U can choose the wrong magnetic order, or give one to a crystal that really has none."], "caution": "Some of these results are doubtful; see the notes after them.", "structure": {"cell": {"a": 8.364}, "sites": [["Ga", "4a", 0, 0, 0], ["Pu", "4b", 0.5, 0.5, 0.5], ["F", "24e", 0.2258, 0, 0]], "relaxed_in": "r²SCAN+U (U = 1 eV on Pu)", "before_relaxation": {"source": "a calculated one from the Alexandria database", "space_group": "Fm-3m", "cell": {"a": 8.416}, "sites": [["Ga", "4a", 0, 0, 0], ["Pu", "4b", 0.5, 0.5, 0.5], ["F", "24e", 0.2283, 0, 0]]}}, "values": {"formation_energy_eV_per_atom": -3.485, "energy_above_hull_meV_per_atom": 89, "band_gap_eV": 2.17, "gap_is_direct": true, "least_direct_gap_eV": 2.17, "density_g_per_cm3": 4.86, "volume_Å3_per_atom": 18.28, "magnetic_order": "ferromagnetic", "kind_of_order_is_decided_in_this_method": false, "net_moment_μB_per_formula_unit": 5.0, "band_gap_with_spin_orbit_eV": 1.93, "dimensions_of_bonding": 3, "is_polar": false, "nearest_neighbours_Å": {"Ga–F": 1.89, "Pu–F": 2.29}, "neighbours": {"Ga": "6 F at 1.89 Å [GaF₆ octahedron]", "Pu": "6 F at 2.29 Å [PuF₆ octahedron]", "F": "1 Ga at 1.89 Å and 1 Pu at 2.29 Å"}, "lowest_mixture_of_other_formulas": [{"formula": "GaF3", "space_group": "R-3c", "share_of_atoms": 0.5, "formation_energy_eV_per_atom": -2.918, "structure_is_from": "the Materials Project"}, {"formula": "PuF3", "space_group": "P6_3cm", "share_of_atoms": 0.5, "formation_energy_eV_per_atom": -4.229, "structure_is_by_analogy": true}], "energy_above_that_mixture_meV_per_atom": 89}, "notes_on_the_results": {"notes": ["The lowest orders that were compared lie within 1 meV per magnetic atom of each other, so in this method the crystal would order only below about 10 K, if at all, unless other pairs of spins couple more strongly.", "Through its 6 F, Ga shares corners with 6 Pu. Through its 6 F, Pu shares corners with 6 Ga.", "The magnetic order is undecided, since the lowest states are too close to rank with confidence.", "The gap depends on the order: in r²SCAN+U and on the same k-points, another state, with opposed spins and no net moment, has a gap that is 0.05 eV wider.", "An order of the f orbitals strains the crystal by up to 0.4% and shifts atoms by up to 0.01 Å, which is averaged out in the structure that is given. Before that averaging, Pu has 6 F (4 at 2.28 and 2 at 2.32 Å).", "Occupations of the f shells' natural orbitals, out of 1 for each spin, with U = 1 eV on Pu: Pu, majority 1.00, 0.99 × 4, 0.05 × 2 and minority 0.04 × 2, 0.03, 0.02, 0.01 × 2, 0.00. These 5f orbitals are found without spin–orbit coupling, which would mix them, so the real states are combinations of them.", "The electrons with a U may settle in several states, and this is the lowest that a search found in this cell. The orbitals with a U have less symmetry than the starting structure, and the atoms were free to follow.", "The band gap is direct, at a point near k = (0.54, 0.54, 0). Both edges of the gap belong to the majority spin. The valence bands are as high at W, to within 0.01 eV. Here k is in the reciprocal axes of the conventional cell."]}, "run_times": {"relaxation_and_ground_state": ["The learned potential PET-OMat, first guess at the structure, which DFT may not use (8 atoms): 7 s on 4 vCPUs (AMD EPYC).", "r²SCAN+U single point, 13 runs (spin-polarised): from 6 s to 18 s (both of those: 8 atoms, 4×4×4 k-mesh) on 4 vCPUs, summing to 2.6 min.", "r²SCAN+U search for the lowest filling of the orbitals, 3 runs (8 atoms, 16 k-points, spin-polarised, light settings): 5 to 18 s each on 4 vCPUs, summing to 32 s.", "r²SCAN+U relaxation, 3 runs (8 atoms, spin-polarised): from 19 s (75 k-points, 4 steps) to 51 s (75 k-points, 9 steps) on 4 vCPUs (AMD EPYC), summing to 1.7 min.", "r²SCAN+U relaxation, 3 runs (spin-polarised, 2 steps): from 20 s (8 atoms, 7×7×7 k-mesh) to 2.1 min (16 atoms, 256 k-points) on 16 vCPUs (Intel Xeon), summing to 2.9 min.", "r²SCAN+U single point with band energies (8 atoms, 8×8×8 k-mesh, bands at 60 k-points, spin-polarised): 23 s on 16 vCPUs (Intel Xeon).", "r²SCAN+U single point with band energies, 2 runs (8 atoms, spin-polarised): 22 s (75 k-points, bands at 17 k-points) and 52 s (8×8×8 k-mesh, bands at 28 k-points) on 4 vCPUs (Intel Xeon).", "r²SCAN+U+SOC single point with band energies (8 atoms, 75 k-points, bands at 17 k-points): 2.4 min on 4 vCPUs (Intel Xeon).", "r²SCAN+U+SOC single point with band energies (8 atoms, 75 k-points, with a search for the band edges over many further k-points): 53 s on 16 vCPUs (AMD EPYC).", "Together these used 1.7 vCPU-hours."]}}